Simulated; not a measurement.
{"series": "A radical breaks one of a surface atom's bonds (the etchant: F; the atom's end groups: Br; the atom's bonds to the solid: 3; the atom that the radical attacks: the reacting one; the kind of bond: one to the solid)", "what_changes": "the surface and its site", "about": "These values are gathered from the members' own records, and the series may have further members that aren't given here. A pair of members is compared in the methods that have both. The methods disagree on it if two put it in opposite orders, each by more than any stated margin, and it's otherwise too close to tell if one is within that margin. Signs are counted likewise. A percentage is null where the mean size is within the margin. Agreement between methods doesn't show that they're right.", "quantities": [{"quantity": "the reaction energy, in eV", "methods_and_checks": [{"for": ["Ge(100)-(2×1), with one Br on each dimer atom; site 1; (*Ge)₂(*GeBr)GeBr; bond to *GeBr (a dimer bond)"], "about": "Plane-wave PAW DFT on slabs in the DFT code, with no zero-point terms. A learned potential proposed the structures, r²SCAN+rVV10 converged them, and any other method is a single point on those. For five abstractions of H from silanes and germane by H or Br atoms in the gas, whose measured activation energies are 0.03 to 0.22 eV, r²SCAN+rVV10 and HSE06-D3(BJ) gave no barrier, and CCSD(T) on r²SCAN+rVV10's paths was 67% too low, so all missed our mark. The highest step of one atom's removal didn't predict the measured activation energies of eight whole etches of Si and SiO₂, and missed our mark. Three of those, all by halogens or their atoms, had a stage for which no path to a stable product was found, and the other five were off by 0.8 eV on average (about 80%). RPBE has no dispersion term, so can put a state that dispersion binds, as it does a large adsorbed molecule, far too high. The methods' agreement is therefore also counted without it. A value “on a cluster” is a hybrid's on the slab, corrected to the named method on a cluster that is cut from it, and so isn't independent of that hybrid's."}, {"for": ["Ge(111), with one Br on each top Ge atom; site 1; (*Ge)₃GeBr; bond to *Ge (a back bond)", "Si(100)-(2×1), with one Br on each dimer atom; site 1; (*Si)₂(*SiBr)SiBr; bond to *SiBr (a dimer bond)", "Si(111), with one Br on each top Si atom; site 1; (*Si)₃SiBr; bond to *Si (a back bond)"], "about": "Plane-wave PAW DFT on slabs in the DFT code, with no zero-point terms. A learned potential proposed the structures, r²SCAN+rVV10 converged them, and any other method is a single point on those. For five abstractions of H from silanes and germane by H or Br atoms in the gas, whose measured activation energies are 0.03 to 0.22 eV, r²SCAN+rVV10 and HSE06-D3(BJ) gave no barrier, and CCSD(T) on r²SCAN+rVV10's paths was 67% too low, so all missed our mark. The highest step of one atom's removal didn't predict the measured activation energies of eight whole etches of Si and SiO₂, and missed our mark. Three of those, all by halogens or their atoms, had a stage for which no path to a stable product was found, and the other five were off by 0.8 eV on average (about 80%). RPBE has no dispersion term, so can put a state that dispersion binds, as it does a large adsorbed molecule, far too high. The methods' agreement is therefore also counted without it."}], "members": [{"member": "Ge(100)-(2×1), with one Br on each dimer atom; site 1; (*Ge)₂(*GeBr)GeBr; bond to *GeBr (a dimer bond)", "note": "Its own record lists a doubt. One of its states has partly filled levels, and so no true spin state. It's to the lowest product found. The path's own is -2.80 eV in r²SCAN+rVV10.", "r²SCAN+rVV10": -3.24, "HSE06-D3(BJ)": -2.98, "rev-vdW-DF2": -3.41, "RPBE": -2.79, "ωB97M-V on a cluster": -3.14}, {"member": "Ge(111), with one Br on each top Ge atom; site 1; (*Ge)₃GeBr; bond to *Ge (a back bond)", "note": "Its own record lists a doubt. One of its states has partly filled levels, and so no true spin state. Its path ends as Ge46–F73–Ge39, with the radical bridging the two atoms whose bond has parted.", "r²SCAN+rVV10": -2.09, "HSE06-D3(BJ)": -1.72, "rev-vdW-DF2": -2.42, "RPBE": -1.78}, {"member": "Si(100)-(2×1), with one Br on each dimer atom; site 1; (*Si)₂(*SiBr)SiBr; bond to *SiBr (a dimer bond)", "note": "Its own record lists a doubt. One of its states has partly filled levels, and so no true spin state. It's to the lowest product found. The path's own is -3.22 eV in r²SCAN+rVV10.", "r²SCAN+rVV10": -3.66, "HSE06-D3(BJ)": -3.44, "rev-vdW-DF2": -3.75, "RPBE": -3.08}, {"member": "Si(111), with one Br on each top Si atom; site 1; (*Si)₃SiBr; bond to *Si (a back bond)", "note": "Its own record lists a doubt. A search for the etchant's first reaction there has a record of its own. One of its states has partly filled levels, and so no true spin state. It's to the lowest product found. The first search's product gives -2.32 eV in r²SCAN+rVV10. In the lowest product one of the etchant's atoms bridges two others.", "r²SCAN+rVV10": -2.44, "HSE06-D3(BJ)": -2.12, "rev-vdW-DF2": -2.61, "RPBE": -1.96}], "agreement": {"margin": 0.03, "all methods but RPBE and ωB97M-V on a cluster": {"on_each_member's_sign": {"agree": 4, "disagree": 0}, "on_each_pair's_order": {"agree": 6, "disagree": 0}}, "all methods": {"on_each_member's_sign": {"agree": 4, "disagree": 0}, "on_each_pair's_order": {"agree": 6, "disagree": 0}}, "HSE06-D3(BJ) against r²SCAN+rVV10": {"on_each_member's_sign": {"agree": 4, "disagree": 0}, "on_each_pair's_order": {"agree": 6, "disagree": 0}, "mean_difference": 0.293, "mean_absolute_difference_as_percent_of_the_mean_size": 10.2, "mean_absolute_difference_in_changes_between_members_as_percent_of_their_mean_size": 9.3}, "rev-vdW-DF2 against r²SCAN+rVV10": {"on_each_member's_sign": {"agree": 4, "disagree": 0}, "on_each_pair's_order": {"agree": 6, "disagree": 0}, "mean_difference": -0.19, "mean_absolute_difference_as_percent_of_the_mean_size": 6.6, "mean_absolute_difference_in_changes_between_members_as_percent_of_their_mean_size": 13.1}, "RPBE against r²SCAN+rVV10": {"on_each_member's_sign": {"agree": 4, "disagree": 0}, "on_each_pair's_order": {"agree": 6, "disagree": 0}, "mean_difference": 0.455, "mean_absolute_difference_as_percent_of_the_mean_size": 15.9, "mean_absolute_difference_in_changes_between_members_as_percent_of_their_mean_size": 15.2}}}]}